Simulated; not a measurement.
{"formula": "LaCoZn2", "space_group": "R3m", "property": "plasma frequency and Fermi velocity", "method": {"name": "r²SCAN", "program": "The DFT code and BoltzTraP2 26.3.1", "known_error": "In our tests on 28 metals, its plasma frequencies missed the measured ones by 13% in the median and were mostly too high, most of all in the magnets Fe and FeSn, at 1.7 and 2.6 times the measured."}, "notes": ["BoltzTraP2 interpolated the bands from 498 irreducible k-points. The sums over the Fermi surface are at 300 K, without spin–orbit coupling, averaged over magnetic domains. The plasma frequency is Drude's, unscreened. All electrons are taken to have one mean free path λ, which isn't calculated. Correlations that make electrons heavier are left out.", "These are the figures of the magnetic order that is given, and can change much with that order.", "The remaining notes are on the crystal's structure and ground state.", "r²SCAN puts the magnetic metals Cr, Fe and Co too low in energy beside many of their compounds, so one that has been made can seem unstable, most of all where that element is among its competing phases.", "r²SCAN can give a metal moments that are too large, or that the real one lacks, and can choose the wrong order."], "caution": "The crystal's structure or ground state is in some doubt; see the notes after the results.", "structure": {"cell": {"a": 4.287, "c": 14.966}, "sites": [["La", "3a", 0, 0, 0], ["Co", "3a", 0, 0, 0.1933], ["Zn", "3a", 0, 0, 0.5174], ["Zn", "3a", 0, 0, 0.8028]], "relaxed_in": "r²SCAN", "starting_structure": "a calculated one from the Alexandria database"}, "values": {"plasma_frequency_eV": 1.87, "rms_fermi_velocity_1e5_m_per_s": 2.08, "resistivity_times_mean_free_path_1e-16_ohm_m2": 31.6, "lowest_plasma_frequency_eV": 1.86, "highest_plasma_frequency_eV": 1.9, "resistivity_times_mean_free_path_along_best_axis_1e-16_ohm_m2": 30.6, "resistivity_times_mean_free_path_along_worst_axis_1e-16_ohm_m2": 34.1}, "ground_state": {"method": "r²SCAN", "program": "dft", "energy_above_hull_meV_per_atom": 159, "magnetic_order": "antiferromagnetic"}, "notes_on_the_results": {"notes": ["The plasma frequency is 1.86 eV in the ab plane and 1.90 along c, with a root mean square of 1.87. On their own k-mesh, these sums have 0.61 states per eV and atom at the Fermi level.", "The resistivity times λ is 30.6 × 10⁻¹⁶ Ω m² in the ab plane and 34.1 along c, with a harmonic mean of 31.6.", "The remaining notes are on the crystal's structure and ground state.", "Another structure of this formula, one from Alexandria in space group Cmcm, lies 62 meV per atom below the crystal.", "A non-collinear magnetic order, of which none was calculated, is likely to be lower.", "In its magnetic order, a distortion strains the crystal by up to 1.5% and shifts atoms by up to 0.03 Å, which is averaged out in the structure that is given."]}, "run_times": {"this_property": ["r²SCAN single point with band energies, 5 runs (16 atoms, 864 k-points, spin-polarised): from 3.8 min (bands at 72 k-points) to 9.2 min (bands at 320 k-points) on 16 vCPUs (Intel Xeon), summing to 34 min.", "BoltzTraP2, band interpolation and Boltzmann transport, 3 runs (16 atoms, 16 bands): from 4 s (72 irreducible k-points) to 5 s (498 irreducible k-points) on 4 vCPUs, summing to 13 s.", "Together these used 8.9 vCPU-hours."]}}